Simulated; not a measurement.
{"formula": "Zn", "space_group": "P6_3/mmc", "property": "sound speeds, the Debye temperature, and rough estimates of the thermal conductivity", "method": {"name": "Christoffel's equation for sound, starting from the crystal as relaxed in r²SCAN+D4", "program": "dft", "run_in": "r²SCAN+D4", "by_quantity": ["Debye temperature, longitudinal speed of sound, transverse speed of sound: r²SCAN+D4, from the elastic constants"], "in_general": "The elastic constants, from strained cells in the ground state's own method, give the speeds and the Debye temperature. Cahill's model gives the conductivity of a glass, and Slack's formula a rough one for the crystal, with no scattering calculated and the anharmonicity guessed from Poisson's ratio. In our test on 51 measured crystals, with r²SCAN's elastic constants, Slack's was typically off by a factor of 2.6, either way. The ground state's own program gives the stresses. Our own scripts fit the elastic constants to them, and apply the published formulas."}, "values": {"longitudinal_sound_speed_of_a_polycrystal_in_km/s": 4.39, "shear_sound_speed_of_a_polycrystal_in_km/s": 2.47, "Debye_mean_of_the_sound_speeds_in_km/s": 2.69, "highest_sound_speed_in_any_direction_in_km/s": 5.19, "lowest_sound_speed_in_any_direction_in_km/s": 1.79, "acoustic_impedance_of_a_polycrystal_in_MRayl": 33.8, "Debye_temperature_from_the_elastic_constants_in_K": 331, "least_lattice_thermal_conductivity_at_300_K_by_Cahill's_model_in_W/(m_K)": 0.82, "lattice_thermal_conductivity_at_300_K_by_Slack's_formula_in_W/(m_K)": null}, "structure": {"cell": {"a": 2.617, "c": 4.759}, "sites": [["Zn", "2c", "1/3", "2/3", 0.25]], "relaxed_in": "r²SCAN+D4", "starting_structure": "a measured one from the Crystallography Open Database"}, "notes_on_the_results": {"notes": ["Sound, from the elastic constants by the DFT code's r²SCAN+D4: in a polycrystal 4.39 km/s lengthwise and 2.47 in shear, from a bulk modulus of 85.8 GPa, a shear modulus of 47.0 GPa and a density of 7.69 g/cm³. Its acoustic impedance is 33.8 MRayl.", "The three waves' speeds in km/s are 5.19, 3.18 and 2.55 along a; 3.11, 2.55 and 2.55 along c. Over all directions they range from 1.79 to 5.19.", "Debye temperature: 331 K, from a mean speed of 2.69 km/s, which is over the single crystal's directions and weights the slowest waves most.", "Cahill's model gives 0.82 W/(m K) at 300 K for the conductivity that its lattice would have as a glass, which is roughly the least that it could have.", "In r²SCAN+D4 it is a metal, whose electrons carry and scatter heat, so Slack's estimate is left out.", "A scan of these strained cells with the program dftd4 found no sharp step in D4."]}, "run_times": {"this_calculation": ["r²SCAN+D4 relaxation in a fixed cell for the elastic constants, 5 runs (2 atoms, 16,337 k-points): from 3 s (1 step) to 21 s (2 steps) on 16 vCPUs, summing to 53 s.", "dftd4, D4 dispersion coefficients under strain (2 atoms): 1 s on 4 vCPUs (Intel Xeon).", "Together these used 14 vCPU-minutes."]}}